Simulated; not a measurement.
{"formula": "Ba3Hf2O7", "space_group": "I4/mmm", "property": "surface energy and band edges", "of": {"face": "(1 0 0)", "termination": "Ba3Hf2O7, with Ba3Hf2O7 at 2.09 Å beneath it as cut"}, "method": {"name": "r²SCAN on a slab, with HSE06 for the band edges that are marked so", "program": "dft", "known_error": "In our tests on ten faces, ionisation energies were on average 0.4 eV off in HSE06 and 0.8 in r²SCAN, and up to 1.1 and 1.7 too low (MgO), and seven faces' affinities 0.3 and 0.4 eV off on average, and up to 0.9 and 1.2; the surface energy is untested."}, "notes": ["The band edges are the crystal's own, and leave out the face's states in the gap.", "The cut breaks 22.0 Ba–O (2.87 to 2.95 Å) and 4.4 Hf–O (2.09 Å) bonds per nm², for the two new faces together.", "The slab is bare and stoichiometric. A learned potential (PET-OMat) chose its cut and starting positions, from which r²SCAN relaxed it, with its middle held. A reconstruction may have been missed.", "The values leave out spin–orbit coupling.", "The remaining notes are on the crystal's structure and ground state.", "The gap in r²SCAN is typically 20 to 30% too narrow, by our tests."], "caution": "Some of these results are doubtful; see the notes after them.", "structure": {"cell": {"a": 4.174, "c": 21.815}, "sites": [["Ba", "2a", 0, 0, 0], ["Ba", "4e", 0, 0, 0.1861], ["Hf", "4e", 0, 0, 0.4032], ["O", "2b", 0, 0, 0.5], ["O", "4e", 0, 0, 0.3078], ["O", "8g", 0, 0.5, 0.0958]], "relaxed_in": "r²SCAN", "starting_structure": "a calculated one from the Materials Project", "slab": {"atoms": 96, "thickness_A": 16.7, "surface_cell": {"a": 4.17, "b": 21.81, "gamma": 90.0}}}, "values": {"surface_energy_J_per_m2": 1.11, "ionisation_energy_eV": 4.6, "electron_affinity_eV": 0.41, "ionisation_energy_hse06_eV": 5.24, "electron_affinity_hse06_eV": 0.05, "gap_at_face_eV": 3.01, "filled_surface_states_above_valence_top_eV": 0.69, "empty_surface_states_below_conduction_bottom_eV": 0.49, "tensile_surface_stress_averaged_over_directions_N_per_m": 1.7, "outer_atoms_move_out_from_slab_middle_A": {"O": {"least": -0.29, "greatest": 0.02}, "Ba": -0.13, "Hf": -0.14}}, "ground_state": {"method": "r²SCAN", "program": "dft", "energy_above_hull_meV_per_atom": 0, "magnetic_order": "none"}, "notes_on_the_results": {"notes": ["The lowest of the face's empty states lies only 0.90 eV under the vacuum level, and so may reach well outside the face."]}, "run_times": {"this_property": ["The learned potential PET-OMat, first guess at the structure, which DFT may not use (12 atoms): 6 s on 4 vCPUs (Intel Xeon).", "The learned potential PET-OMat, screening and relaxations of candidate slabs, 3 runs (at most 128 atoms): from 67 s (1 face) to 4.7 min (14 faces) on 16 vCPUs, summing to 8.7 min.", "r²SCAN relaxation in a fixed cell, 2 runs (16 k-points, cell with vacuum): 10 s (12 atoms, 4 steps) and 19 s (24 atoms, 3 steps) on 4 vCPUs.", "r²SCAN relaxation in a fixed cell, 4 runs (cell with vacuum): from 32 s (48 atoms, 6 k-points, 8 steps) to 64 s (72 atoms, 6 k-points, 8 steps) on 16 vCPUs (AMD EPYC), summing to 3.2 min.", "r²SCAN single point, 7 runs: from 6 s (12 atoms, 9 k-points, cell with vacuum) to 41 s (60 atoms, 3 k-points, cell with vacuum) on 4 vCPUs, summing to 2.0 min.", "r²SCAN single point, 5 runs (cell with vacuum): from 15 s (48 atoms, 6 k-points) to 42 s (72 atoms, 8 k-points) on 16 vCPUs (AMD EPYC), summing to 2.3 min.", "r²SCAN single point with band energies, 3 runs (cell with vacuum): from 16 s (24 atoms, 25 k-points, bands at 23 k-points) to 1.8 min (96 atoms, 5 k-points, bands at 15 k-points) on 16 vCPUs (AMD EPYC), summing to 3.6 min.", "r²SCAN single point with band energies, 2 runs (12 atoms, bands at 1 k-point): 7 s (25 k-points) and 8 s (49 k-points) on 4 vCPUs (AMD EPYC).", "HSE06 single point with band energies (12 atoms, 25 k-points, bands at 5 k-points): 12 s on 16 vCPUs (AMD EPYC).", "HSE06 single point, 3 runs (cell with vacuum): from 21 s (12 atoms, 9 k-points) to 1.8 h (48 atoms, 6 k-points) on 16 vCPUs (AMD EPYC), summing to 2.2 h.", "Together these used 40 vCPU-hours.", "These runs were for 3 cuts of its faces together."]}}